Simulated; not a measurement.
{"formula": "RbSc2Br6", "space_group": "C2/m", "property": "magnetic ground state among collinear orders", "method": {"name": "r²SCAN+rVV10", "program": "dft", "known_error": "On insulators without a U in our tests, it told rightly whether a magnet has a net moment or is an antiferromagnet in 124 of 135, missed measured ordered moments by 0.4 μB on average, and gave an order to 9 of 22 that really have none. Its competing phases and elements may have used any of our builds. Put on one zero, their energies agreed within 0.13 meV per atom in nine of ten, but about one magnetic run in fifty ended in another state."}, "notes": ["The moments are spins alone, and a site's is that within a sphere whose radius is about 0.4 of its atom's shortest bond.", "Without a U, the gap in r²SCAN+rVV10 of a compound with moments on an open d shell can be several times too narrow."], "caution": "Some of these results are doubtful; see the notes after them.", "structure": {"cell": {"a": 6.831, "b": 11.561, "c": 7.878, "beta": 92.43}, "sites": [["Rb", "2a", 0, 0, 0], ["Sc", "4h", 0, 0.3483, 0.5], ["Br", "4i", 0.3714, 0, 0.7229], ["Br", "8j", 0.1682, 0.1768, 0.3108]], "relaxed_in": "r²SCAN+rVV10", "starting_structure": "a calculated one from the Alexandria database"}, "values": {"magnetic_order": "antiferromagnetic", "kind_of_order_is_decided_in_this_method": true, "net_moment_μB_per_formula_unit": 0.0, "site_moments_μB": {"Sc": [0.34, -0.34]}, "list_of_orders": [{"order": "spins opposed in 2/3 of the Sc–Sc pairs at 3.93 Å and all at 7.78 Å", "energy_meV_per_magnetic_atom": -12.7}, {"order": "the ground state's order (spins opposed in 2/3 of the Sc–Sc pairs at 3.93 Å and none at 7.78 Å)", "energy_meV_per_magnetic_atom": -12.6}, {"order": "parallel spins", "energy_meV_per_magnetic_atom": 0}, {"order": "spins opposed in none of the Sc–Sc pairs at 3.93 Å and all at 7.78 Å", "energy_meV_per_magnetic_atom": 0.4}, {"order": "spins opposed in all of the Sc–Sc pairs at 3.93 Å and all at 7.78 Å (0.2 μB on Sc)", "energy_meV_per_magnetic_atom": 25}]}, "ground_state": {"method": "r²SCAN+rVV10", "program": "dft", "energy_above_hull_meV_per_atom": 22}, "notes_on_the_results": {"notes": ["By their coarse meshes of k-points, the list's energies can be several meV off.", "The crystal's relaxation began in space group P-31m with 9 atoms in the primitive cell, and didn't keep that symmetry.", "Spins are parallel out to 3.51 Å, and opposed in all of the Sc–Sc pairs at 4.10 Å. The spins form alternating (100) layers, 3.4 Å apart.", "This is the lowest state found from 13 collinear starts. The list's distances and energies, per Sc, are from rougher runs with fewer k-points, on the structure to which parallel spins first relaxed. With the two compared states relaxed and with the full k-points, this state lies 1.1 meV per Sc below parallel spins. The order that is lowest in the list has no final run to set against this one, so the pattern of the opposed spins is in doubt. The list leaves out further states, from +4.1 up. In the list, the states at 0, +0.4 and +25 are metals.", "The starting structure's symmetry leaves electrons in a partly filled degenerate level, which this order's lower symmetry splits. Parallel spins weren't found with the same distortion, so the small difference between the two may hold more than a coupling of the spins."]}}